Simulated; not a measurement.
{"what": "The least recoil energy that knocks OH off a surface, as in sputtering and in the ion step of plasma atomic layer etching", "surface": "fluorinated monoclinic HfO₂(001), with 7.6 bridging F per nm², then modified (added HF: 1 in the cell, or 0.9 per nm²)", "kick": "It's given to the group OH, led by its O, along the outward normal. All its atoms get the same velocity, whereas a real collision usually hits one. Of a recoil of the O alone, only 94% would be the motion of the group as a whole, so its threshold could be quite different.", "series": "Other records change the material, its ending, the modifier, its coverage, the kicked atoms or the angle.", "method": "Born–Oppenheimer molecular dynamics in plane-wave PAW DFT, with r²SCAN in VASP, a cutoff of 400 eV and no dipole correction. It has Γ alone, Gaussian smearing of 0.08 eV, whose free energy it follows, and the PAW files F, H, Hf_pv and O.", "search": "The kicked atoms are given one common velocity, and the rest start still, at 0 K. Velocity Verlet moves them on VASP's forces, with no thermostat and a time step that keeps each move under about 0.1 Å. As bonds stretch, the electrons are solved again from spin-polarised starts, and a lower state is taken. A trial near the threshold then goes back to about where that state became the lower. The energy that it still gains is added to the outward motion of the kicked atoms and their ligands. A trial ends once the leading atom has turned back, or has come clear, with whatever it carries, by 2.5 Å more than the covalent radii's sum and at least 4 Å, or by 0.8 Å less once it's over the whole slab and pulled by under 0.2 eV/Å. One that does neither in 1.6 ps or 700 steps, or that nears the slab's next image, counts as not leaving. One that is clear counts as leaving if it has energy to spare. That is its kinetic energy along the normal, less the binding that remains and the numerical drift of the total energy, of which a hot molecule, or one with atoms that weren't kicked, is charged only its rise's share. The binding comes from the slab and the fragment calculated apart, each neutral and as it stands. Kicks are tried until one that takes it off and one that doesn't lie within 6%. That assumes that a stronger kick never does less, which can fail where the atom runs into others or can take them with it. Where that seemed likely, a weaker kick was tried too.", "limits": "This is one site and one direction, and counts only the first flight. What leaves is taken to be neutral, and the electrons stay in their lowest state that was found. Their total spin is free to change, which a real flight may be too quick for, and would then cost more. There are no vibrations, which would spread the threshold, and no spin–orbit coupling, which would lower it for a heavy open-shell atom. It isn't the ion energy at which sputtering begins, since an ion passes on only part of its energy, and that has to be turned outwards.", "check_against_measurements": "Three thresholds in r²SCAN were checked against electron-beam damage. A threshold's largest part is the energy to free an atom, which was checked by 24 elements' cohesive energies, without zero-point or spin–orbit terms. In r²SCAN those are a mean of 0.36 eV (6%) off, and the differences between elements 0.51 eV (25%), of which 94% have the right sign. The three thresholds meet the marks that were set beforehand, and those differences miss theirs, of 20%. Neither check has a surface of this sort, so it's unchecked.", "slab": "Hf₃₂F₁₇HO₅₆, over 106 Å². The slab was cut from the bulk crystal, with 4 trilayers, of which the lowest is held. Water was split on it, at places that were sought with the learned potential PET-MAD and ranked in r²SCAN+rVV10, and each OH was then replaced by F. Its back has the same ending, which is held too. Of the surface before its modification: A form in which half of the F have changed places with O is lower by about 0.01 eV for each F. The modified layer is the lowest, in r²SCAN+rVV10 in our DFT code, of those that learned potentials proposed after 4,856 trial structures. A plasma leaves a layer that is less ordered, and often thicker. A search found a rearranged form of the unmodified surface that r²SCAN+rVV10 puts 0.20 eV a cell lower, which wasn't used. Its lattice is r²SCAN+rVV10's, from our DFT code. Its free atoms were relaxed in r²SCAN in VASP, to a largest force of 0.04 eV/Å.", "threshold_in_r²SCAN": {"eV": 7.26, "between_eV": [7.236, 7.634], "found": "where the spare energy vanishes, by interpolation", "the_O_leaves_just_above_it_as": "OH", "ratio_to_the_frozen_removal_energy": 1.13}, "the_kicked_atoms": {"about": "In r²SCAN, before the kick. Bonds are judged by distance, up to 1.25 times the covalent radii's sum, but none is counted between a compound's cations, and only one for an H on a non-metal. Bader's charges scatter by about 0.1 e between like atoms.", "kicked_mass_Da": 17.0, "depth_of_the_O_under_the_highest_atom_Å": 0.96, "bonds_to_the_rest_Å": {"O–Hf": [2.07, 2.11]}, "bonds_within_the_group_Å": {"O–H": [0.97]}, "Bader_charges_e": {"the_kicked_O": -1.32, "the_whole_group": -0.61, "mean_of_the_atoms_that_hold_it": {"Hf": 2.71}}, "the_slab's_gap_on_these_k_points_eV": 4.79}, "frozen_removal_energy": {"about": "The energy to take the kicked atoms far away with every atom frozen, theirs and the slab's, as single points on the r²SCAN structure. The slab and the free atoms are each neutral, and each the lowest that a few starting spins led to. The other methods start from r²SCAN's electronic states, and only rVV10 has long-range dispersion. Nothing relaxes, so it's more than a desorption energy.", "eV": {"r²SCAN": 6.43, "r²SCAN+rVV10": 6.55, "PBEsol": 6.68, "RPBE": 5.71, "HSE06": 6.28}, "the_methods": "agree that it costs energy", "spread_eV": 0.96, "spread_%_of_r²SCAN's": 15.0, "moments_in_r²SCAN_μB": {"free OH": 1, "the slab that is left": 1.0}}, "trials_in_r²SCAN": [{"kick_eV": 7.236, "outcome": "OH comes clear, but would fall back", "after_fs": 84, "steps_calculated": 63, "highest_rise_of_the_group's_centre_Å": 3.09, "kinetic_energy_along_the_normal_eV": 0.22, "binding_that_remains_eV": 0.16, "spare_eV": -0.02, "gained_by_changes_of_spin_state_eV": 0.02, "drift_of_the_total_energy_%_of_the_kick": 1.1}, {"kick_eV": 7.634, "outcome": "OH leaves", "after_fs": 71, "steps_calculated": 56, "highest_rise_of_the_group's_centre_Å": 3.21, "kinetic_energy_along_the_normal_eV": 0.6, "binding_that_remains_eV": 0.18, "spare_eV": 0.34, "gained_by_changes_of_spin_state_eV": 0.02, "drift_of_the_total_energy_%_of_the_kick": 1.1}, {"kick_eV": 9.308, "outcome": "OH leaves", "after_fs": 57, "steps_calculated": 47, "highest_rise_of_the_group's_centre_Å": 3.67, "kinetic_energy_along_the_normal_eV": 2.34, "binding_that_remains_eV": 0.08, "spare_eV": 2.19, "gained_by_changes_of_spin_state_eV": 0.01, "drift_of_the_total_energy_%_of_the_kick": 0.8}], "the_slowest_flight_that_left": {"about": "In r²SCAN, after the kick of 7.634 eV. The rise, the kinetic energy and the pull are along the normal, for the centre of mass of the kicked atoms with any ligands that hung on them, less any that have broken away. Their moment is that within the PAW spheres, which hold only part of it.", "columns": ["fs", "rise_Å", "kinetic_energy_eV", "the_cell's_potential_energy_eV", "pull_back_eV_per_Å", "moment_μB"], "rows": [[5.96, 0.54, 6.2, 1.43, 4.42, 0.0], [12.97, 1.06, 3.81, 3.55, 4.19, 0.0], [21.56, 1.55, 2.13, 4.76, 2.72, 0.0], [33.56, 2.06, 1.25, 6.05, 0.92, 0.47], [46.82, 2.52, 0.91, 6.38, 0.66, 0.58], [63.74, 3.01, 0.66, 6.56, 0.32, 0.64]], "hardest_pull_eV_per_Å": 4.73, "at_a_rise_of_Å": 0.71, "as_OH_comes_clear": {"angle_from_the_normal_deg": 17, "kinetic_energy_of_its_sideways_motion_eV": 0.06, "kinetic_energy_of_its_rotation_and_vibration_eV": 0.11, "kinetic_energy_of_the_slab_eV": 0.34, "largest_move_of_an_atom_of_the_slab_Å": 0.34}}, "tests_of_the_method": {"The frozen removal energy in r²SCAN on a shifted 2×2 mesh": {"eV": 6.44, "difference_eV": 0.01, "difference_%": 0.2}}, "structure": {"about": "In Å, with atoms counted from 0.", "cell": [[10.179, 0.0, 0.0], [0.0, 10.368, 0.0], [0.0, 0.0, 25.2]], "symbols": ["F", "F", "F", "F", "O", "O", "O", "O", "F", "F", "F", "F", "Hf", "Hf", "Hf", "Hf", "Hf", "Hf", "Hf", "Hf", "O", "O", "O", "O", "O", "O", "O", "O", "O", "O", "O", "O", "O", "O", "O", "O", "Hf", "Hf", "Hf", "Hf", "Hf", "Hf", "Hf", "Hf", "O", "O", "O", "O", "O", "O", "O", "O", "O", "O", "O", "O", "O", "O", "O", "O", "Hf", "Hf", "Hf", "Hf", "Hf", "Hf", "Hf", "Hf", "O", "O", "O", "O", "O", "O", "O", "O", "O", "O", "O", "O", "O", "O", "O", "O", "Hf", "Hf", "Hf", "Hf", "Hf", "Hf", "Hf", "Hf", "F", "F", "F", "F", "O", "O", "O", "O", "F", "F", "F", "F", "F", "H"], "positions": [[4.031, 1.17, 2.0], [4.032, 6.354, 2.0], [9.121, 1.17, 2.0], [9.121, 6.354, 2.0], [4.256, 8.927, 2.235], [9.346, 8.927, 2.235], [4.256, 3.742, 2.235], [9.346, 3.743, 2.235], [6.488, 6.151, 2.609], [6.487, 0.966, 2.609], [1.398, 0.966, 2.609], [1.398, 6.151, 2.609], [8.123, 10.096, 3.149], [8.124, 4.912, 3.149], [3.034, 10.096, 3.149], [3.034, 4.912, 3.149], [0.0, 7.572, 3.374], [0.001, 2.387, 3.374], [5.09, 7.572, 3.374], [5.09, 2.387, 3.374], [6.765, 3.53, 3.748], [1.676, 8.714, 3.748], [1.676, 3.53, 3.748], [6.765, 8.714, 3.748], [8.695, 6.424, 4.466], [3.606, 1.24, 4.466], [8.695, 1.24, 4.466], [3.606, 6.424, 4.466], [9.126, 9.078, 4.762], [4.027, 9.079, 4.769], [9.12, 3.893, 4.76], [4.031, 3.891, 4.759], [5.941, 6.786, 5.254], [5.934, 1.602, 5.261], [0.845, 6.792, 5.256], [0.854, 1.6, 5.26], [2.461, 2.776, 5.656], [2.449, 7.967, 5.659], [7.545, 2.771, 5.645], [7.549, 7.959, 5.65], [9.79, 5.414, 6.1], [9.815, 0.22, 6.113], [4.708, 5.411, 6.1], [4.704, 0.226, 6.112], [1.267, 4.225, 6.423], [6.356, 4.219, 6.427], [1.283, 9.411, 6.461], [6.361, 9.412, 6.421], [8.228, 6.51, 7.038], [8.237, 1.325, 7.04], [3.134, 6.512, 7.037], [3.132, 1.324, 7.077], [3.607, 3.837, 7.32], [3.613, 9.037, 7.353], [8.688, 3.846, 7.322], [8.707, 9.026, 7.325], [0.395, 0.946, 7.953], [5.476, 0.936, 7.942], [5.468, 6.124, 7.931], [0.397, 6.14, 7.923], [2.061, 4.965, 8.235], [2.071, 10.14, 8.326], [7.116, 4.934, 8.261], [7.133, 10.11, 8.258], [9.394, 7.584, 8.714], [9.341, 2.384, 8.693], [4.289, 7.595, 8.729], [4.282, 2.374, 8.741], [0.845, 8.733, 9.106], [0.79, 3.582, 9.078], [5.942, 8.698, 9.067], [5.892, 3.55, 9.101], [2.711, 6.468, 9.613], [7.815, 6.446, 9.606], [2.673, 1.308, 9.725], [7.779, 1.262, 9.607], [3.196, 9.12, 9.955], [8.225, 3.913, 9.899], [3.132, 3.954, 9.867], [8.257, 9.103, 9.886], [5.047, 1.647, 10.616], [10.121, 1.673, 10.594], [10.153, 6.838, 10.629], [5.083, 6.788, 10.613], [6.778, 7.914, 10.959], [6.738, 2.76, 11.001], [1.675, 7.958, 10.986], [1.596, 2.825, 10.864], [3.814, 0.263, 11.462], [3.713, 5.442, 11.221], [8.794, 0.256, 11.218], [8.796, 5.442, 11.219], [0.272, 4.228, 11.714], [5.38, 9.273, 11.634], [0.262, 9.409, 11.708], [5.341, 4.192, 11.738], [2.491, 6.59, 12.144], [7.589, 6.6, 12.152], [2.218, 1.404, 12.236], [7.604, 1.438, 12.142], [7.808, 9.171, 12.325], [7.804, 3.997, 12.348], [2.646, 9.16, 12.391], [2.708, 3.91, 12.299], [4.469, 0.741, 13.198], [2.429, 1.617, 13.157]], "held_atoms": [0, 1, 2, 3, 4, 5, 6, 7, 8, 9, 10, 11, 12, 13, 14, 15, 16, 17, 18, 19, 20, 21, 22, 23, 24, 25, 26, 27], "kicked_atoms": [98, 105], "direction_of_the_kick": [0, 0, 1], "moves_of_over_0.2_Å_by_the_end_of_the_trial_at_7.634_eV": {"O 98": [-0.47, 0.22, 3.22], "F 104": [0.32, 0.08, -0.08], "H 105": [-0.11, 0.03, 3.1]}}, "run_times": ["r²SCAN relaxation in VASP (106 atoms): 562 s on 32 vCPUs (Intel Xeon).", "single point in VASP (r²SCAN), 7 runs (104 to 106 atoms): 93 to 819 s each on 32 vCPUs (AMD EPYC, Intel Xeon).", "single points of a free atom or molecule in VASP, in several spin states (r²SCAN), 4 runs (2 atoms): 33 to 151 s each on 16 vCPUs (AMD EPYC, Intel Xeon).", "a leg of a r²SCAN trajectory in VASP, 5 runs (106 atoms): 365 to 5,556 s each on 32 vCPUs (AMD EPYC).", "single points in VASP (r²SCAN, r²SCAN+rVV10, PBEsol, RPBE), 2 runs (104 to 106 atoms): 193 to 222 s each on 32 vCPUs (AMD EPYC, Intel Xeon).", "single points of a free atom or molecule in VASP, in several spin states (r²SCAN, r²SCAN+rVV10, PBEsol, RPBE) (2 atoms): 63 s on 16 vCPUs (Intel Xeon).", "r²SCAN single point in VASP, with Bader's charges by critic2 (106 atoms): 124 s on 32 vCPUs (AMD EPYC).", "single points in VASP (r²SCAN, HSE06), 2 runs (104 to 106 atoms): 779 to 1,693 s each on 32 vCPUs (AMD EPYC, Intel Xeon).", "single points of a free atom or molecule in VASP, in several spin states (r²SCAN, HSE06) (2 atoms): 48 s on 16 vCPUs (AMD EPYC)."]}